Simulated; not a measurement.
{"material": "CrGe on GaN(0001)", "family": "contacts to nitride semiconductors", "design": {"semiconductor": "GaN", "face": "(0001)", "contact": "CrGe"}, "method": "Our DFT code. The contact is strained by up to 7% to fit the semiconductor's face, in up to eight orientations. For each, the learned potential PET-MAD searches where the two crystals end and how their outer atoms lie. Cells are ranked by its interface energy plus its energy for straining 1 nm of the contact. The lowest four, of those within 0.4 J/m² of the lowest, are relaxed in r²SCAN with PAW at 480 eV. Each alternates semiconductor and contact, with no vacuum and two interfaces, which are searched separately. Unless the face is polar, its barrier is the mean of the two. The electrostatic potential in the semiconductor's middle places the bulk's HSE06 band edges against r²SCAN's Fermi level, and the result is the mean over the cells. A cell's k-mesh is shifted to leave out the zone's centre and its other high-symmetry points, so that r²SCAN's narrow gap holds the Fermi level back less. VASP supplied the edges' small steps from the k-mesh to the true extrema, and the valence edge's rise by spin–orbit coupling.", "check_against_measurements": {"summary": "This method failed its comparison with measurements on such contacts. Against published electron barriers of 13 contacts on GaN and AlN, it was 1.16 eV off (root mean square), though studies of n-type and p-type layers differ by more than that among themselves. Within one study, the difference between two contacts was 1.00 eV off, which is worse than the 0.42 eV of predicting none. AlGaN₂, BN, most compounds and interface energies are unchecked. That comparison came before the search was made to favour stoichiometric faces, and a rerun of most of its cases was still worse than predicting none. The calculated gaps of GaN and AlN are 3.15 and 5.61 eV, against a measured 3.43 (Liu et al., MRS Proceedings) and 6.02 (Physical Review B 82, 075208, 2010). So these values are this method's, and aren't known to be a real contact's.", "properties": {}}, "no_result": "1 of its 1 cells gave no result, as their electrons didn't reach self-consistency, their distances or energies were impossible, or their runs were lost.", "run_times": ["structure search with the learned potential PET-MAD (108 atoms): 706 s on 16 vCPUs (AMD EPYC).", "r²SCAN relaxation in our DFT code (108 atoms): 5,137 s on 16 vCPUs (AMD EPYC).", "a step, with no result: 32,798 s on 16 vCPUs (AMD EPYC)."]}